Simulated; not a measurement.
{"formula": "Li3Ba2NbN4", "space_group": "C2/c", "property": "lattice thermal conductivity", "of": {"temperature_K": 600}, "method": {"name": "the phonons' Boltzmann equation with three-phonon, four-phonon and isotope scattering, and wave-like tunnelling between branches, on forces from r²SCAN", "program": "The DFT code, phono3py 4.13 and FourPhonon 1.3, with our own scripts for the force constants", "known_error": "In our tests near 300 K, some in PBEsol, crystals that were too anharmonic for this method or had imaginary modes came out at 0.3 to 4 times the measured value."}, "notes": ["The crystal is taken as perfectly ordered, and any mixing of its elements on one kind of site, as in a solid solution, would usually lower the conductivity, and greatly if their masses differ widely.", "An element's sites are numbered in the order in which the structure lists them.", "Wavevectors q are in the reciprocal axes of the conventional cell.", "The remaining notes are on the crystal's structure and ground state.", "The gap in r²SCAN is typically 20 to 30% too narrow, by our tests."], "caution": "Some of these results are doubtful; see the notes after them.", "values": {"conductivity_W_per_m_K": null}, "structure": {"cell": {"a": 11.245, "b": 5.653, "c": 11.049, "beta": 118.75}, "sites": [["Li", "4e", 0, 0.1145, 0.25], ["Li", "8f", 0.1777, 0.2077, 0.544], ["Ba", "8f", 0.1518, 0.2821, 0.1113], ["Nb", "4e", 0, 0.6357, 0.25], ["N", "8f", 0.0777, 0.1611, 0.6624], ["N", "8f", 0.1376, 0.4282, 0.3873]], "relaxed_in": "r²SCAN", "starting_structure": "a calculated one from the Materials Project"}, "ground_state": {"method": "r²SCAN", "program": "dft", "energy_above_hull_meV_per_atom": 4, "magnetic_order": "none"}, "notes_on_the_results": {"notes": ["The conductivity isn't settled, since at 600 K the calculated widths of its phonons are on average 53.9% of their frequencies, counting none as over 100%, and we trust this perturbation theory only up to 8%. Without four-phonon scattering, whose calculated rates are unsure once they are so high, the mean width would be 23.4%. The fitted force constants give no imaginary phonon.", "The solution itself came to 0.57 W/(m K), as a mean over directions. That and the figures below may be far off, and count as no values. In our tests, crystals that were too anharmonic mostly came out at 0.4 to 0.9 times their measured conductivities, but CuI at 4 times. The force constants were fitted to the forces in 70 randomly displaced supercells, with Born charges found by perturbation theory with r²SCAN.", "By direction, the solution came to 0.55 W/(m K) along a, 0.58 along b and 0.55 along c, and its principal values are 0.54, 0.58 and 0.59. The lowest lies 29° from c.", "The heat capacity is 2.52 MJ/(m³ K). In displacements as large as classical thermal motion's, the cubic forces are 21% of the harmonic ones. The strongest bonds set that figure, which says little of a loosely held atom. Over all the modes, most of which carry little heat, the phonons' widths are on average 53.9% of their frequencies, and would be 23.4% without four-phonon scattering. Four-phonon collisions make 46% of the scattering of those that carry the heat.", "Half of the heat is carried by phonons below 332 cm⁻¹, and nine tenths below 684, in a spectrum that reaches 817 and whose widest gap runs from 537 to 630. Half is carried by free paths of over 0.13 nm, in modes that hold 8.6% of the heat capacity. Half is carried by phonons that are faster than 1.5 km/s, and half by those that live longer than 0.09 ps. These medians follow whichever modes still carry the heat, so more scattering can raise them.", "By frequency, in steps of 100 cm⁻¹ from zero, the shares of the heat are 11, 17, 10, 29, 9, 0, 15 and 8%. By branch, counted from the lowest at each wavevector, the first 6 carry 1, 6, 1, 1, 1 and 1%, and the other 54 together 90%.", "These are the 8 modes with the largest shares of the heat on this mesh of 350 wavevectors, each with its number of equivalent wavevectors, its frequency, speed and lifetime, and their joint share: branch 2 at q = (0, 1/7, 0), ×2, 22 cm⁻¹, 2.3 km/s, 1.2 ps, 2.0%; branch 2 at q = (1/5, 1/7, 0), ×4, 33 cm⁻¹, 2.8 km/s, 0.28 ps, 1.1%; branch 2 at q = (1/5, 0, 0), ×2, 20 cm⁻¹, 2.8 km/s, 0.30 ps, 0.5%; branch 34 at q = (1/5, 0, 0), ×2, 338 cm⁻¹, 5.2 km/s, 0.10 ps, 0.4%; branch 2 at q = (0, 1/7, 1/5), ×4, 33 cm⁻¹, 2.9 km/s, 0.10 ps, 0.4%; branch 20 at q = (1, 1/7, −1/5), ×4, 182 cm⁻¹, 2.8 km/s, 0.13 ps, 0.3%; branch 22 at q = (4/5, 1/7, −1/5), ×4, 198 cm⁻¹, 2.9 km/s, 0.12 ps, 0.3%; branch 56 at q = (4/5, 1/7, −1/5), ×4, 689 cm⁻¹, 1.9 km/s, 0.35 ps, 0.3%. The modes nearest Γ also stand for the longer waves that the mesh misses, so their shares, and those of the lowest frequencies, depend on the mesh. The four-phonon rates are sampled at random, so the lifetime and share of a mode that is scattered mostly that way can be far off.", "It would be 27% higher without four-phonon scattering, the same with one isotope of each element, and the same by relaxation times, which treat every collision as resisting the flow. Tunnelling between modes gives 90% of it, or 0.52 W/(m K), which is left out of the shares of the heat above. In grains of 100 nm, whose walls scatter every phonon, it is 0.57 W/(m K), or 100% as much. That includes 0.52 W/(m K) of tunnelling, which was calculated again with the walls' scattering added to the modes' widths. Of the heat in those grains, tunnelling aside, half is carried below 332 cm⁻¹ and nine tenths below 684, and the lowest three branches carry 7%. With tunnelling, the conductivity within such a grain is 0.55 W/(m K) along a, 0.58 along b and 0.55 along c. Tunnelling isn't calculated again for the mean values without four-phonon scattering and with one isotope of each element, but is held at 0.52 W/(m K).", "By the fitted force constants, the lowest optical mode at Γ is 49 cm⁻¹, with 50% of its kinetic energy on N (44% on N2), 24% on Ba and 24% on Li (19% on Li1); and the lowest mode of the waves that double the cell, at the zone-boundary point q = (1, 0, 0), is 18 cm⁻¹, with 55% of its kinetic energy on Ba, 30% on N (23% on N2) and 14% on Li. Under 40 cm⁻¹ the fit can be off by tens of cm⁻¹, and can hide a weak instability. A mode can be low because its atoms are heavy, so these shares needn't show which atom is held most loosely.", "At 600 K its phonons are strongly damped. Heat then also shifts their frequencies, which is left out, and can change the value by a third or more.", "In its harmonic spectrum, by frozen waves, a mode at Γ or on the zone's boundary is too soft, beside the calculation's noise, to be sure of its frequency or that it's real."]}, "run_times": {"this_property": ["Drawing of randomly displaced supercells: 2 s on 4 vCPUs (AMD EPYC).", "r²SCAN single point, 70 runs: from 8 s (80 atoms, 4 k-points) to 24 s (100 atoms, 6 k-points) on 16 vCPUs, summing to 16 min.", "r²SCAN single point, 4 runs (2 k-points): from 12 s (60 atoms) to 18 s (80 atoms) on 4 vCPUs (AMD EPYC), summing to 58 s.", "r²SCAN DFPT permittivity and Born charges with their ground state (20 atoms, 64 k-points, further k-points of its own for the field's response): 16 s on 16 vCPUs (AMD EPYC).", "phono3py and FourPhonon, phonon Boltzmann transport with three-phonon scattering and randomly sampled four-phonon processes, after a fit of force constants to given forces (20 atoms, 350 three-phonon q-points): 9.6 min on 16 vCPUs (AMD EPYC).", "Together these used 7.1 vCPU-hours."]}}